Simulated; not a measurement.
{"property": "capture of carriers at a defect's level", "host": "silicon", "formula": "Si", "space_group": "Fd-3m", "defect": "C on a site of Si next to an interstitial H", "symbol": "C_Si–H_i", "level": "(0/-1)", "series": ["Capture at the levels of C_Si–H_i in silicon", "Capture at the (0/-1) level of C_Si in silicon, alone and with a neighbouring defect", "Capture at the (0/-1) level of H_i in silicon, alone and with a neighbouring defect"], "method": "Every value is calculated by DFT, and not measured, in our plane-wave PAW DFT code. Each is under its method's name: the screened hybrid HSE06; DD-r²SCAN, which is r²SCAN with a share of 1/ε∞ = 0.089 of unscreened exact exchange; the middle-range hybrid HISS; or plain r²SCAN, whose gap is too narrow. The cell has 216 sites, on r²SCAN's lattice, with a shifted 2×2×2 k-mesh and smooth cutoffs centred on 480 eV (HSE06 and HISS) and 510 eV (DD-r²SCAN and r²SCAN). Each charge's start came from a search of many sites, shapes and spins in r²SCAN and HSE06, on an earlier build. HSE06 relaxed those starts. To find two states that a downhill path joins, one charge's structure is then given the other charge and relaxed. Each method relaxed both states at those spins, and followed each along the line through the minima, with closed shells kept unpolarised. Lower electronic states were searched for at both minima's structures, and not at the other points. The points take a looser SCF tolerance than the default, which moved a test's energy by under 0.2 meV. Where the carrier leaves its orbital on the defect, the difference of the two curves is extended as a straight line. Levels have Kumagai and Oba's correction (Phys. Rev. B 89, 195205), and count from that method's own band edges. Cross-sections follow Alkauskas, Yan and Van de Walle (Phys. Rev. B 90, 075202), on each method's anharmonic curves. All take HSE06's electron–phonon coupling with the bands within 26 meV of the edge, uncorrected for the cell's charge, and a point charge's Sommerfeld factor at HSE06's harmonic mean mass. That analysis is by our own code. There is no spin–orbit coupling, dispersion term, vibrational entropy or narrowing of the gap by vibrations.", "lab_check": {"result": "This kind missed most of the marks that were set before it was compared with measurements. Only its levels passed. The figures are HSE06's, mostly for Si, Ge and GaN, and no gate oxide or silicon nitride was checked.", "levels": "Passed in HSE06 and DD-r²SCAN, and missed in the other two. 55 of 57 were found, and missed by 0.13 eV on average (10% of the gap), and by up to 0.67. DD-r²SCAN's missed by 0.13, HISS's by 0.18 and r²SCAN's by 0.28. Differences within a host missed by 0.14 eV, which is 90% of their mean size, though those over 0.2 eV had the right sign in 93% of pairs. The only three in oxides (Ga₂O₃ and ZnO) were all about 0.4 eV too shallow (34 to 71% of their depth). HSE06's gaps of GaN and AlN are 8% too narrow, and the other hybrids' 5 to 16% too wide. Oxides' gaps may be further off.", "relaxation_energies": "Missed. 20 were too large by 0.17 eV on average (53% of the measured mean), as an offset and not a factor, and the other hybrids' were larger still. In GaN about 0.07 eV of that comes from how the measured ones are defined. Changes within a host were good to 28%, and those over 0.1 eV had the right sign in 96% of pairs. Ten phonon energies were 37% too low, largely as they leave out the ions beyond the cell.", "light": "Missed. All 16 energies were too low, by 0.45 eV on average (17%; DD-r²SCAN's missed by 12% and HISS's by 11%) and by up to 1.3 in ZnO, though changes over 0.2 eV within a host all had the right sign. Ten widths in GaN were within 11% on average, but their order was unreliable.", "cross_sections": "Missed badly. 30 of 44 got a value. The 16 that release under three times their relaxation energy were off by a median factor of 10, and by up to 10⁵. The other 14 were off by a median factor of about 6,000, and by up to 10¹⁰ or more, nearly all too low, as were all 7 at attractive centres.", "barriers": "Missed. The cross-sections' own had a value for only 11, which missed by 0.02 eV on average, or as much as their size. Of the 16 classical barriers on the curves, 8 were under 0.1 eV, and the rest were 0.12 to 2.3 eV. So a high barrier or a small cross-section here doesn't show that the real capture is slow."}, "known_error": "A random sample, of 69 levels of 25 defects, was repeated in HSE06 in a cell about twice as large, at one k-point. In gaps over 2 eV the levels moved by 0.3% of the gap on average, the relaxation energies by 1.5% of their mean and the barriers by 5% of theirs. In narrower gaps those were 1.3%, 7% and 27%, the last mostly in a few cases. Cross-sections typically moved under twofold, but at worst by over 10⁵ (in Ge). By the later, fuller set of those repeats, about one in nine distances between the minima, and one in seven Huang–Rhys factors, moved by 10% or more. Searching 26 crossings in all coordinates changed their barriers by about 20% of their mean, and lowered 5 by over 0.1 eV. In a small cell, VASP's HSE06 repeated 172 sums of the two relaxation energies to 0.3% of their mean in the wider gaps, and to 0.5% in the narrower. In one more it ended in another electronic state, and was 55% higher. A barrier that rests on an extended curve is rough. Searching 61 defects again, with three times the random moves, found a lower state at 7 of their 183 stable charges (4%).", "definitions": "Q is the mass-weighted distance along the straight line from the higher charge's minimum (x = 0) to the lower's (x = 1). A charge's relaxation energy is its energy at the other's structure above its own minimum. Its phonon energy is from the cell's curvature along Q about that minimum, and its Huang–Rhys factor counts the phonons in its relaxation. A barrier on the curves is the least classical energy at which the two states meet, with the carrier at its band's edge. Tunnelling or a crossing off the line can make a real activation energy far lower, and a repulsive centre's field adds to it. Marcus's is (released − λ)²/4λ, for the mean relaxation energy λ, where the two are within twofold. A capture is inverted if it releases more than the final charge's relaxation energy. Light's energies are vertical ones, between the level and that band's edge. They're given where they lie in the gap and both charges keep the carrier on the defect, and don't show that it glows. A width is at half height, for a Gaussian. It takes one vibration along the line for all those in the cell, and so is narrower than they would give wherever soft and stiff ones both take part. A cross-section is for direct capture by many phonons alone, into one final structure, and is the coefficient over √(3kT/m), with the density-of-states mass. It leaves out capture through excited or hydrogen-like states, other vibrations, Auger capture and light, so a real one can be far larger. The carrier is taken to be in its band, though many oxides trap holes by themselves. A host's atom between the sites, with an empty site beside it, has sometimes just swung aside by about 1 Å, with its bonds whole. A small v is a vacancy.", "notes_with_values_in_HSE06_unless_they_name_another_method": ["Some of these results are doubtful; see the notes after them."], "band_gap_eV": {"HSE06": 1.14, "DD-r²SCAN": 1.15, "HISS": 1.42, "r²SCAN": 0.77}, "level_above_valence_band_eV": {"HSE06": 1.11, "DD-r²SCAN": 1.09, "HISS": 1.4, "r²SCAN": 0.82}, "distance_between_the_minima_u½Å": {"HSE06": 1.35, "DD-r²SCAN": 1.24, "HISS": 1.34, "r²SCAN": 1.07}, "longest_move_of_an_atom_Å": {"HSE06": 0.18, "DD-r²SCAN": 0.16, "HISS": 0.17, "r²SCAN": 0.14}, "states": [{"charge": 0, "net_spin_μB": 1, "structure_in_HSE06": "One C lies 0.44 Å from a 4-fold site of Si, with 1 H at 1.12 Å and 3 Si at 1.97 Å. One H lies between the sites, with 1 C at 1.12 Å and 4 Si at 2.14 to 2.45 Å. Those two atoms are 1.12 Å apart.", "relaxation_energy_eV": {"HSE06": 0.11, "DD-r²SCAN": 0.1, "HISS": 0.13, "r²SCAN": 0.08}, "phonon_energy_meV": {"HSE06": 22, "DD-r²SCAN": 23, "HISS": 24, "r²SCAN": 23}, "Huang_Rhys_factor": {"HSE06": 5.1, "DD-r²SCAN": 4.4, "HISS": 5.3, "r²SCAN": 3.2}}, {"charge": -1, "net_spin_μB": 0, "structure_in_HSE06": "One C lies 0.54 Å from a 4-fold site of Si, with 1 H at 1.13 Å and 3 Si at 1.95 Å. One H lies between the sites, with 1 C at 1.13 Å and 4 Si at 2.05 to 2.41 Å. Those two atoms are 1.13 Å apart.", "relaxation_energy_eV": {"HSE06": 0.07, "DD-r²SCAN": 0.07, "HISS": 0.08, "r²SCAN": 0.05}, "phonon_energy_meV": {"HSE06": 19, "DD-r²SCAN": 20, "HISS": 21, "r²SCAN": 20}, "Huang_Rhys_factor": {"HSE06": 3.7, "DD-r²SCAN": 3.4, "HISS": 4.0, "r²SCAN": 2.5}}], "electron_capture": {"reaction": "C_Si–H_i(0) + e⁻ → C_Si–H_i(-1)", "centre": "neutral", "energy_released_eV": {"HSE06": 0.03, "DD-r²SCAN": 0.06, "HISS": 0.02, "r²SCAN": -0.05}, "barrier_on_the_curves_eV": {"HSE06": 0.01, "DD-r²SCAN": 0.0, "HISS": 0.01, "r²SCAN": 0.05}, "Marcus's_barrier_eV": {"HSE06": 0.01, "DD-r²SCAN": 0.0, "HISS": 0.02, "r²SCAN": 0.05}, "absorbed_light_that_frees_the_carrier_eV": {"HSE06": 0.15, "DD-r²SCAN": 0.16, "HISS": 0.15}, "direct_multiphonon_cross_section_at_300_K_cm²": {"HSE06": 1.7e-14, "DD-r²SCAN": 3.1e-14, "HISS": 8.3e-15}, "its_range_among_the_hybrids_in_decades": 0.6, "in_HSE06": {"coupling_eV_per_u½Å": 0.038, "coupling_taken_at": "C_Si–H_i(-1)", "Sommerfeld_factor_at_300_K": 1.0, "coefficient_at_300_K_cm³_per_s": 3.6e-07, "cross_section_cm²": {"150 K": 2.9e-14, "450 K": 1.2e-14}, "its_activation_energy_near_300_K_eV": -0.02}}, "hole_capture": {"reaction": "C_Si–H_i(-1) + h⁺ → C_Si–H_i(0)", "centre": "attractive", "energy_released_eV": {"HSE06": 1.11, "DD-r²SCAN": 1.09, "HISS": 1.4, "r²SCAN": 0.82}, "barrier_rests_on_an_extended_curve_in": "HSE06, DD-r²SCAN, HISS and r²SCAN", "barrier_on_the_curves_eV": {"HSE06": 1.37, "DD-r²SCAN": 1.46, "HISS": 1.99, "r²SCAN": 1.01}, "Marcus's_barrier_eV": {"HSE06": "over 2.5", "DD-r²SCAN": "over 2.5", "HISS": "over 2.5", "r²SCAN": 2.33}, "emitted_light_eV": {"HSE06": 0.99, "DD-r²SCAN": 0.99, "HISS": 1.27, "r²SCAN": 0.75}, "its_width_at_0_K_eV": {"HSE06": 0.13, "DD-r²SCAN": 0.13, "HISS": 0.15, "r²SCAN": 0.11}, "doubts_on_the_cross_section": "In HSE06 the capture releases over three times its relaxation energy, where one vibration gives far too little, and other routes usually take over. An attractive centre often captures much faster through its hydrogen-like states.", "direct_multiphonon_cross_section_at_300_K_cm²": {"HSE06": "under 1e-24", "DD-r²SCAN": "under 1e-24", "HISS": "under 1e-24", "r²SCAN": "under 1e-24"}, "in_HSE06": {"coupling_eV_per_u½Å": 0.0047, "coupling_taken_at": "C_Si–H_i(0)", "Sommerfeld_factor_at_300_K": 6.9}}, "agreement_between_methods": {"the_level_lies": {"in the gap's upper half": "HSE06, DD-r²SCAN and HISS", "outside the gap": "r²SCAN"}, "the_lower_barrier_on_the_curves_is": {"the electron's": "HSE06, DD-r²SCAN, HISS and r²SCAN"}, "the_electron's_capture_is": {"not inverted": "HSE06, DD-r²SCAN, HISS and r²SCAN"}, "the_hole's_capture_is": {"inverted": "HSE06, DD-r²SCAN, HISS and r²SCAN"}, "range_of_λ_among_the_hybrids_as_percent_of_its_mean": 22}, "atoms_in_HSE06": {"orbital_that_takes_the_carrier": "By Löwdin's projections at x = 0.5 and one k-point, which can make like atoms differ, it has 50% on Si4 (mostly p) and 7% on C1 (mostly p), and 7% on the half of the atoms that is furthest from the defect.", "bonds_and_near_distances_that_change_most_Å_from_0_to_-1": ["C1–Si3 1.966 → 1.946", "Si2–C1 1.966 → 1.946", "Si1–C1 1.965 → 1.946", "Si5–Si8 2.343 → 2.324", "Si9–Si6 2.343 → 2.324", "Si10–Si7 2.343 → 2.324"], "columns": "atom | place at x = 0, in Å from the defect's middle | move to x = 1, in Å | moments at x = 0 and 1, in μB", "nearest_atoms": ["H1 | 0.32 -0.32 -0.32 | -0.05 0.05 0.05 | 0.04 0.00", "C1 | -0.32 0.32 0.32 | -0.06 0.06 0.06 | 0.07 0.00", "Si1 | 1.02 1.34 1.34 | -0.02 0.01 0.01 | 0.01 0.00", "Si2 | -1.34 -1.02 1.34 | -0.01 0.02 0.01 | 0.01 0.00", "Si3 | -1.34 1.34 -1.02 | -0.01 0.01 0.02 | 0.01 0.00", "Si4 | 1.56 -1.56 -1.56 | -0.10 0.10 0.10 | 0.43 0.00", "Si5 | 2.72 -2.72 0.07 | -0.01 0.01 -0.06 | 0.04 0.00", "Si6 | 2.72 0.07 -2.72 | -0.01 -0.06 0.01 | 0.04 0.00", "Si7 | -0.07 -2.72 -2.72 | 0.06 0.01 0.01 | 0.04 0.00", "Si8 | 4.06 -4.06 -1.31 | 0.00 0.00 0.01 | 0.03 0.00", "Si9 | 4.06 -1.31 -4.06 | 0.00 0.01 0.00 | 0.03 0.00", "Si10 | 1.31 -4.06 -4.06 | -0.01 0.00 0.00 | 0.03 0.00"]}, "curves_in_HSE06": {"columns": "x | Q in u½Å | the cell's energy in eV above its own minimum, of C_Si–H_i(0) | of C_Si–H_i(-1). Brackets mark a point that the curve leaves out, as one charge's electrons are changing their state there or before it, and a dash one that wasn't obtained.", "points": ["-4.69 | -6.33 | 2.613 | –", "-3.61 | -4.87 | 1.451 | (1.408)", "-2.42 | -3.26 | 0.609 | 0.714", "-1.12 | -1.51 | 0.131 | 0.279", "0.00 | 0.00 | 0.000 | 0.069", "0.25 | 0.34 | 0.007 | 0.040", "0.50 | 0.67 | 0.028 | 0.019", "0.75 | 1.01 | 0.063 | 0.005", "1.00 | 1.35 | 0.113 | 0.000", "2.37 | 3.20 | 0.663 | 0.175", "3.46 | 4.67 | 1.456 | 0.639", "4.51 | 6.09 | (2.527) | 1.423", "5.58 | 7.53 | (3.709) | 2.610"]}, "host_crystal": {"primitive_cell_Å": ["0.0000 2.7221 -2.7221", "-2.7221 -2.7221 0.0000", "0.0000 2.7221 2.7221"], "supercell_matrix": [[-3, -6, -3], [-3, 0, 3], [-3, 0, -3]], "nearest_image_Å": 16.3, "means_over_directions_in_HSE06": {"optical_permittivity": 11.22, "static_permittivity": 11.2}, "masses_of_one_band_and_valley_in_HSE06": {"electron": {"density_of_states": 0.32, "harmonic_mean": 0.26}, "hole": {"density_of_states": 0.57, "harmonic_mean": 0.22}}}, "notes_on_the_results": {"notes_with_values_in_HSE06_unless_they_name_another_method": ["In r²SCAN the level lies outside the gap, so one of the two charges would give up its carrier to a band."]}, "run_times": ["HSE06 relaxation and search for lower electronic states in our DFT code, 2 runs (217 atoms): 46 to 49 s each on one H200.", "HSE06 relaxation and search for lower electronic states in our DFT code (217 atoms): 48 s on one H100.", "HSE06 in our DFT code: both charges' relaxations, the points of both curves, and the searches for lower electronic states (217 atoms): 544 s on one H200.", "HSE06 relaxation of the perfect supercell, and band edges in the primitive cell, in our DFT code (216 atoms): 28 s on one H200.", "HSE06 electron–phonon couplings with the band edges in our DFT code (217 atoms): 492 s on one H200.", "DD-r²SCAN in our DFT code: both charges' relaxations, the points of both curves, and the searches for lower electronic states (217 atoms): 688 s on one H200.", "DD-r²SCAN relaxation of the perfect supercell, and band edges in the primitive cell, in our DFT code (216 atoms): 21 s on one H200.", "HISS in our DFT code: both charges' relaxations, the points of both curves, and the searches for lower electronic states (217 atoms): 513 s on one H200.", "HISS relaxation of the perfect supercell, and band edges in the primitive cell, in our DFT code (216 atoms): 29 s on one H200.", "r²SCAN in our DFT code: both charges' relaxations, the points of both curves, and the searches for lower electronic states (217 atoms): 2,201 s on 32 vCPUs (AMD EPYC).", "r²SCAN relaxation of the perfect supercell, and band edges in the primitive cell, in our DFT code (216 atoms): 48 s on 32 vCPUs (AMD EPYC)."]}